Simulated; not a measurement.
{"formula": "IrPd3Al4", "space_group": "P4/mmm", "property": "Bader charges", "method": {"name": "r²SCAN, with Bader's analysis of the density", "program": "our DFT code", "known_error": "In our tests on over 100 crystals, our DFT code's and VASP's mean charges of an element differed by 0.01 e in the median, and by about 0.3 e at most, in perchlorates, where our DFT code's match a calculation with all the electrons."}, "notes": ["Sites are numbered by element in the order of the structure's list, and are given only where an element's atoms differ by 0.05 e or more.", "A Bader charge is not an oxidation state: in a salt it's usually smaller, and in an alloy it also counts how the atoms share the space.", "Our own script averages the atoms' charges, and gives any maximum of the density on a bond between two like atoms of a non-metal or metalloid to those atoms.", "Electrons between the atoms, as in an electride, count as an atom's unless the density has a maximum there.", "The values leave out spin–orbit coupling."], "values": {"mean_charges_e": {"Ir": -2.53, "Pd": -1.77, "Al": 1.96}, "charges_of_unlike_sites_e": {"Pd1": -1.85, "Pd2": -1.72, "Al1": 2.09, "Al2": 1.82}, "mean_basin_volumes_Å3": {"Ir": 24.3, "Pd": 21.4, "Al": 5.9}}, "structure": {"cell": {"a": 2.977, "c": 12.639}, "sites": [["Ir", "1a", 0, 0, 0], ["Pd", "1b", 0, 0, 0.5], ["Pd", "2g", 0, 0, 0.2484], ["Al", "2h", 0.5, 0.5, 0.1219], ["Al", "2h", 0.5, 0.5, 0.3749]], "relaxed_in": "r²SCAN", "starting_structure": "a calculated one from the Alexandria database"}, "ground_state": {"method": "r²SCAN", "program": "our DFT code", "energy_above_hull_meV_per_atom": 33, "magnetic_order": "none"}, "run_times": {"this_property": ["Our DFT code, r²SCAN single point with Bader charges (8 atoms, 864 k-points): 20 s on 4 vCPUs (AMD EPYC)."]}}